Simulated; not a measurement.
{"material": "amorphous As₂₄Se₃₉Te₃₇", "family": "selector and phase-change alloys", "design": {"base": "Se", "second": "As", "second_percent": 24, "third": "Te", "third_percent": 37, "fourth": null, "fourth_percent": 0}, "nominal_atomic_percent": {"As": 24.0, "Se": 39.0, "Te": 37.0}, "method": "One cell of this glass, which learned potentials quenched from the melt and DFT then relaxed. One cell's values scatter about the glass's. The melts were cooled under a load, which was chosen to bring six trial glasses near their measured densities. So fast a quench leaves more disorder than a real glass has, and the composition may really crystallise or unmix. VASP then calculated the cells in r²SCAN+rVV10 at one k-point, without spin. A cell counts as relaxed if no force is over 0.15 eV/Å. A learned potential proposes how the ions follow a strain or a field, and directions in which it slides are pinned. That can leave one cell's modulus a fifth too high. The moduli are Voigt's averages, an upper bound. Neighbours are counted within 0.4 Å of the sum of their covalent radii but not across four-membered rings, and their means are over the atoms. The mean bond length averages each kind of bond's median. The formation energy is from the elements' crystals and molecules, whose runs had their own cutoff and k-meshes, with no correction. The electrons' responses are plain r²SCAN's. The spectrum is of independent electrons on a finer mesh, with the empty bands raised by HSE06's shift. Tauc's line is fitted where α is 100,000 to 400,000 per cm. The index is at 1550 nm, from that spectrum alone. The index leaves out the defects' absorption, below the Tauc gap or under 0.25 eV in r²SCAN. A nearly gapless cell's index can be a fifth from the others'.", "check_against_measurements": {"summary": "Against measurements on chalcogenide films and glasses, this method's mean error, and its root-mean-square error in a change, were: density 3% low and 4% (32 cases, and 1 with no value); Young's modulus 14% low and 20% (32 cases); index 7% high and 11% (18 cases); dielectric constant κ 4% high and 24% (8 cases, and 2 with no value); Tauc gap 22% low and 29% (27 cases). Over amorphous materials of all sorts, they were 1% high and 2% for 50 bond lengths, and 1% high and 13% for 53 coordination numbers. Between like materials the Tauc gap did no better than predicting no change. There were too few cases to judge dielectric constant κ. No formation energy or thermal conductivity was compared.", "properties": {"density": {"bar": "met", "least_change_taken_as_resolved": "10%"}, "Young's modulus": {"bar": "missed, with an error in a change of 20%, against a bar of 13% and 44% for predicting no change", "least_change_taken_as_resolved": "22%"}, "refractive index": {"bar": "missed, with an error in a change of 11%, against a bar of 3.5% and 22% for predicting no change", "least_change_taken_as_resolved": "13%"}, "mean bond length": {"bar": "missed, with an error in a change of 2.7% among films, against a bar of 2% and 22% for predicting no change", "least_change_taken_as_resolved": "4%"}, "mean coordination number": {"bar": "missed, with an error in a change of 13% (15% among films), against a bar of 10% and 69% for predicting no change", "least_change_taken_as_resolved": "17%"}}, "failed": {"Tauc gap, between like materials": "an error in a change of 29%, against a bar of 9% and 24% for predicting no change"}}, "atoms_in_the_cell": {"As": 24, "Se": 39, "Te": 37}, "density_g_per_cm3": 4.864, "youngs_modulus_gpa": 15.726, "mean_coordination": 2.32, "mean_bond_length_angstrom": 2.56, "formation_energy_ev_per_atom": 0.035, "static_dielectric_constant": 16.569, "refractive_index": 3.38, "tauc_gap_ev": 0.949, "bulk_modulus_gpa": 13.628, "shear_modulus_gpa": 6.013, "electronic_dielectric_constant": 10.572, "hse06_gap_between_levels_at_gamma_ev": 1.293, "failures": [], "structure_from_the_learned_potential": {"cubic_cell_side_angstrom": 14.771, "positions_angstrom": {"As": [[6.528, 10.916, 7.833], [13.559, 8.667, 4.427], [1.585, 8.765, 11.956], [2.898, 8.885, 5.481], [13.25, 4.174, 10.585], [13.795, 11.28, 10.561], [12.394, 11.733, 2.904], [5.352, 1.775, 2.127], [5.406, 4.598, 11.376], [12.41, 9.061, 7.879], [0.884, 13.465, 8.6], [7.61, 12.615, 3.162], [6.461, 0.063, 10.356], [2.547, 6.695, 14.664], [1.868, 3.923, 12.305], [13.882, 7.377, 1.08], [3.443, 5.093, 7.6], [1.843, 1.386, 6.96], [11.063, 0.305, 0.827], [8.734, 2.405, 2.027], [0.779, 10.462, 7.578], [6.034, 7.416, 8.896], [6.221, 3.268, 5.83], [13.449, 11.73, 14.24]], "Se": [[9.59, 13.635, 3.923], [11.195, 14.106, 7.665], [13.308, 11.014, 6.738], [8.596, 0.226, 0.918], [5.713, 10.194, 1.062], [2.212, 11.223, 5.789], [14.732, 11.777, 2.358], [5.234, 6.446, 6.758], [14.044, 13.669, 10.353], [12.123, 7.524, 6.014], [1.034, 8.144, 6.896], [10.972, 2.759, 1.31], [3.61, 3.076, 10.817], [11.731, 6.273, 1.062], [0.423, 5.556, 0.163], [14.092, 7.959, 11.866], [14.486, 0.073, 7.014], [7.286, 1.116, 5.736], [8.0, 10.574, 4.484], [0.85, 3.176, 8.246], [2.22, 9.025, 3.167], [4.406, 2.834, 7.387], [6.537, 1.054, 12.6], [13.997, 6.545, 3.343], [11.844, 9.398, 2.868], [4.803, 9.552, 8.832], [8.494, 13.476, 10.262], [2.485, 0.435, 9.107], [12.123, 11.355, 12.264], [0.016, 2.571, 11.616], [12.369, 4.292, 12.83], [5.126, 3.621, 3.703], [11.365, 11.967, 0.686], [4.417, 6.688, 10.517], [4.939, 13.084, 10.962], [1.886, 8.992, 14.338], [5.995, 10.098, 5.601], [6.786, 7.16, 3.399], [1.174, 11.143, 11.67]], "Te": [[11.399, 3.701, 4.781], [3.074, 0.5, 2.346], [7.821, 8.077, 11.807], [7.383, 6.956, 0.938], [2.718, 12.612, 14.292], [8.156, 10.788, 0.899], [9.88, 0.725, 9.414], [8.893, 1.986, 12.648], [5.613, 14.003, 5.214], [6.621, 10.706, 11.655], [10.805, 6.252, 13.461], [14.378, 4.635, 6.607], [0.172, 13.445, 4.409], [5.102, 13.175, 7.873], [9.062, 7.443, 4.594], [4.452, 12.469, 1.692], [10.288, 8.543, 10.761], [3.534, 6.97, 2.305], [9.378, 4.258, 10.77], [9.907, 9.934, 8.245], [9.662, 12.523, 6.403], [2.125, 2.235, 14.404], [11.601, 0.296, 13.031], [2.118, 5.512, 5.345], [4.797, 3.444, 0.121], [7.699, 4.25, 0.154], [12.988, 0.58, 3.961], [14.659, 6.349, 9.937], [3.352, 0.052, 12.804], [8.403, 12.183, 13.139], [8.904, 4.656, 4.38], [7.002, 3.814, 9.41], [10.652, 6.031, 8.747], [11.533, 3.57, 7.578], [14.264, 2.557, 2.481], [1.943, 2.828, 3.667], [14.054, 14.302, 14.127]]}}, "structure_relaxed_by_dft": {"cubic_cell_side_angstrom": 14.854, "positions_angstrom": {"As": [[6.209, 10.945, 7.676], [13.586, 8.723, 4.47], [1.575, 8.885, 12.071], [2.712, 8.621, 5.497], [13.49, 4.1, 10.781], [13.7, 11.135, 10.824], [12.392, 11.883, 3.133], [5.509, 1.506, 2.288], [5.483, 4.523, 11.326], [12.42, 9.183, 7.861], [0.337, 13.59, 8.637], [7.437, 13.119, 3.216], [6.694, 0.018, 10.178], [2.578, 6.707, 14.664], [1.995, 3.765, 12.485], [14.064, 7.423, 1.123], [3.549, 5.152, 7.472], [1.472, 1.605, 7.409], [11.293, 0.468, 0.824], [9.045, 2.66, 2.088], [0.707, 10.464, 7.598], [6.205, 7.262, 8.76], [6.37, 3.286, 5.94], [13.532, 11.846, 14.616]], "Se": [[9.569, 13.844, 3.975], [11.137, 14.483, 7.308], [13.337, 11.095, 6.705], [8.805, 0.461, 1.02], [5.626, 10.172, 0.867], [2.151, 11.073, 5.787], [14.751, 12.104, 2.66], [5.429, 6.389, 6.587], [13.688, 13.544, 10.48], [12.014, 7.662, 5.998], [0.854, 8.11, 6.995], [11.224, 2.963, 1.173], [3.634, 3.001, 10.831], [11.846, 6.476, 0.957], [0.444, 5.584, 0.146], [14.169, 8.031, 11.952], [14.131, 0.56, 7.492], [7.453, 1.148, 6.134], [7.632, 10.949, 4.42], [0.959, 3.754, 8.491], [2.23, 8.954, 3.129], [4.439, 2.854, 7.376], [6.688, 0.863, 12.467], [13.916, 6.558, 3.382], [12.039, 9.538, 2.793], [4.858, 9.32, 8.802], [8.678, 13.477, 10.118], [2.183, 0.236, 9.265], [12.208, 11.14, 12.711], [0.175, 2.432, 11.747], [12.372, 4.154, 12.928], [5.37, 3.465, 3.731], [11.422, 12.224, 0.904], [4.529, 6.543, 10.323], [5.065, 13.131, 10.675], [1.966, 9.025, 14.459], [5.528, 10.587, 5.358], [6.945, 7.372, 3.167], [1.062, 11.24, 11.784]], "Te": [[11.466, 3.857, 4.89], [3.113, 0.374, 2.506], [8.056, 7.979, 11.796], [7.838, 6.954, 0.82], [2.694, 12.675, 14.381], [8.105, 10.65, 0.759], [9.997, 0.753, 9.526], [9.068, 1.765, 12.424], [5.8, 14.529, 4.867], [6.824, 10.442, 11.573], [11.024, 6.287, 13.412], [14.482, 4.519, 6.463], [0.045, 13.781, 4.636], [4.368, 12.775, 8.231], [9.116, 7.741, 4.53], [4.4, 12.295, 1.687], [10.534, 8.627, 10.763], [3.624, 6.996, 2.183], [9.5, 4.293, 10.722], [10.049, 10.176, 8.411], [9.51, 12.806, 6.393], [2.272, 2.037, 14.587], [11.739, 0.231, 13.111], [2.197, 5.53, 5.225], [4.902, 3.265, 0.237], [7.754, 4.199, 0.249], [13.052, 0.848, 4.027], [0.215, 6.182, 10.382], [3.364, 0.008, 12.914], [8.398, 12.012, 13.206], [9.014, 4.959, 4.62], [7.105, 3.769, 9.407], [11.009, 6.027, 8.957], [11.793, 3.554, 7.649], [14.461, 2.714, 2.473], [2.057, 2.771, 3.659], [14.193, 14.375, 14.27]]}}, "run_times": ["melt and quench on a learned NEP in LAMMPS, and an anneal on PET-MAD-S 1.6, 6 runs (100 atoms): 795 to 1,303 s each on 4 vCPUs (AMD EPYC).", "r²SCAN+rVV10 relaxation in VASP, 6 runs (100 atoms): 1,507 to 2,677 s each on 16 vCPUs (AMD EPYC, Intel Xeon).", "r²SCAN response to a field in VASP, 4 runs (100 atoms): 2,767 to 6,241 s each on 16 vCPUs (AMD EPYC, Intel Xeon).", "r²SCAN+rVV10 elastic constants in VASP, 5 runs (100 atoms): 811 to 1,173 s each on 16 vCPUs (AMD EPYC).", "HSE06 levels in VASP, 4 runs (100 atoms): 128 to 252 s each on 16 vCPUs (AMD EPYC).", "r²SCAN optical spectrum in VASP, 4 runs (100 atoms): 564 to 1,049 s each on 16 vCPUs (AMD EPYC).", "r²SCAN+rVV10 force constants in VASP, 3 runs (100 atoms): 536 to 718 s each on 16 vCPUs (AMD EPYC, Intel Xeon).", "r²SCAN+rVV10 elastic constants in VASP, with no result: 1,368 s on 16 vCPUs (AMD EPYC)."]}